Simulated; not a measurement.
{"formula": "K2Li2PaSe4", "space_group": "C2/m", "property": "relaxed structure and formation energy", "method": {"name": "r²SCAN+rVV10", "program": "dft", "known_error": "On compounds of Pa to Cm in our tests, with or without rVV10, it missed over 50 measured formation enthalpies by 0.07 to 0.08 eV per atom and 147 volumes by 2.2% on average. Its competing phases and elements may have used any of our builds. Put on one zero, their energies agreed within 0.13 meV per atom in nine of ten, but about one magnetic run in fifty ended in another state."}, "notes": ["A learned potential took the relaxation's first steps, and DFT finished it. No distortion of lower symmetry was looked for, except any that an order of spins or orbitals brings, so the crystal may be unstable against one.", "The values with spin–orbit coupling rest on a further run, with no atom moved and the spins started along c. All the others leave it out. With Pa to Cm we haven't tested the coupling's effect on the formation energy against measurement, and it can differ much between functionals and between programs.", "The hull is built from a list of measured and predicted phases of these elements, in the same method. Most of those were relaxed by a learned potential and then loosely by DFT, which in a few left the potential's cell as it was.", "In our tests the cohesive energies of Th to Cm missed by up to 1 eV per atom.", "A label such as Se1 counts that element's sites, in the structure's order.", "The formation energy is relative to bcc K, bcc Li, tetragonal Pa and trigonal Se.", "Our list of phases has no other structure of this formula, so none was compared.", "Few compounds of Pa have been made, so a missing competing phase is likelier than usual.", "A partly filled 5f shell has several states in r²SCAN, and a calculation can end in one that is up to 0.1 eV per atom above the lowest, with another gap and another ranking of the magnetic orders.", "The moments on protactinium are the spins alone, without the orbital moment, which opposes the spin and is usually as large or larger. The real moments on protactinium, and their order, may be quite different, or they may vanish.", "Protactinium has no stable isotope, so this crystal is radioactive.", "Its gap is called direct or indirect in the zone of the magnetic cell, which is twice as large as the crystal's primitive cell and folds its bands. r²SCAN puts the filled 5f levels of protactinium too high and the empty ones too low, so the real gap may be much wider than r²SCAN's.", "With spin–orbit coupling a gap in r²SCAN+rVV10 is usually too narrow, so it needn't be nearer the real one than the gap without.", "r²SCAN+rVV10 can choose the wrong magnetic order, or give one to a crystal that really has none."], "values": {"formation_energy_eV_per_atom": -1.578, "energy_above_hull_meV_per_atom": 3, "cohesive_energy_eV_per_atom": 4.11, "band_gap_eV": 0.86, "gap_is_direct": true, "least_direct_gap_eV": 0.86, "density_g_per_cm3": 4.5, "volume_Å3_per_atom": 26.19, "magnetic_order": "antiferromagnetic", "kind_of_order_is_decided_in_this_method": true, "net_moment_μB_per_formula_unit": 0.0, "formation_energy_with_spin_orbit_eV_per_atom": -1.576, "band_gap_with_spin_orbit_eV": 0.72, "dimensions_of_bonding": 3, "is_polar": false, "nearest_neighbours_Å": {"Li–Se": 2.54, "Pa–Se": 2.86, "K–Se": 3.36}, "neighbours": {"K": "7 Se at 3.36 to 3.51 Å", "Li": "4 Se (2 at 2.54, 1 at 2.55 and 1 at 2.58 Å) [LiSe₄ tetrahedron, angles 105 to 114°]", "Pa": "6 Se (2 at 2.86 and 4 at 2.89 Å) [PaSe₆ octahedron, angles 85 to 95°]", "Se1": "3 Li (2 at 2.54 and 1 at 2.58 Å), 1 Pa at 2.86 Å and 3 K (2 at 3.36 and 1 at 3.41 Å)", "Se2": "1 Li at 2.55 Å, 2 Pa at 2.89 Å and 4 K (2 at 3.50 and 2 at 3.51 Å)"}, "shortest_distances_of_other_pairs_Å": {"Li–Li": 2.92, "Li–Pa": 3.55, "K–Li": 3.57}, "lowest_mixture_of_other_formulas": [{"formula": "K2PaSe3", "space_group": "C2/m", "share_of_atoms": 0.667, "formation_energy_eV_per_atom": -1.662, "structure_is_from": "Alexandria"}, {"formula": "Li2Se", "space_group": "Fm-3m", "share_of_atoms": 0.333, "formation_energy_eV_per_atom": -1.42, "structure_is_from": "the Materials Project"}], "energy_above_that_mixture_meV_per_atom": 3}, "structure": {"cell": {"a": 15.361, "b": 4.246, "c": 7.719, "beta": 110.54}, "sites": [["K", "4i", 0.1384, 0, 0.5634], ["Li", "4i", 0.3169, 0, 0.0101], ["Pa", "2a", 0, 0, 0], ["Se", "4i", 0.1979, 0, 0.1778], ["Se", "4i", 0.4833, 0, 0.2401]], "relaxed_in": "r²SCAN+rVV10", "before_relaxation": {"source": "a calculated one from the Alexandria database", "space_group": "C2/m", "cell": {"a": 15.503, "b": 4.268, "c": 7.856, "beta": 110.32}, "sites": [["K", "4i", 0.1387, 0, 0.5638], ["Li", "4i", 0.3179, 0, 0.0112], ["Pa", "2a", 0, 0, 0], ["Se", "4i", 0.1964, 0, 0.1747], ["Se", "4i", 0.4837, 0, 0.2363]]}}, "notes_on_the_results": {"notes": ["Through its 4 Se, Li shares edges with 2 Li and 2 Pa, and corners with 2 Li (Li–Se–Li 114°) and 1 Pa. Through its 6 Se, Pa shares edges with 4 Li and 2 Pa, and corners with 2 Li. That count leaves out K."]}, "run_times": {"relaxation_and_ground_state": ["The learned potential PET-MAD, first guess at the structure, which DFT may not use (9 atoms): 17 s on 4 vCPUs (AMD EPYC).", "r²SCAN+rVV10 single point (9 atoms, 48 k-points, spin-polarised): 35 s on 4 vCPUs (AMD EPYC).", "r²SCAN+rVV10 single point, 7 runs (spin-polarised): from 12 s (9 atoms, 144 k-points, light settings) to 2.6 min (9 atoms, 432 k-points) on 16 vCPUs, summing to 4.6 min.", "r²SCAN+rVV10 relaxation (9 atoms, 200 k-points, spin-polarised, 6 steps): 3.1 min on 16 vCPUs (Intel Xeon).", "r²SCAN+rVV10 single point (9 atoms, 144 k-points, light settings): 16 s on 4 vCPUs (Intel Xeon).", "r²SCAN+rVV10 single point, 3 runs (18 atoms, spin-polarised): from 13 s (72 k-points, light settings) to 51 s (100 k-points) on 16 vCPUs, summing to 95 s.", "r²SCAN+rVV10 relaxation (18 atoms, 48 k-points, spin-polarised, 5 steps): 41 s on 16 vCPUs (Intel Xeon).", "r²SCAN+rVV10 single point with band energies, 3 runs (18 atoms, spin-polarised): from 20 s (36 k-points, bands at 14 k-points) to 73 s (100 k-points, bands at 162 k-points) on 16 vCPUs, summing to 1.9 min.", "r²SCAN+rVV10+SOC single point with band energies, 2 runs (18 atoms, 36 k-points): 1.8 min (with a search for the band edges over many further k-points) and 2.1 min (bands at 14 k-points) on 16 vCPUs (Intel Xeon).", "Together these used 4.3 vCPU-hours."]}}